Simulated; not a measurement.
{"formula": "TbAsSe", "space_group": "Pnma", "property": "optical response and colour of a metal", "method": {"name": "r²SCAN", "program": "our DFT code", "known_error": "In our tests on 21 metals, its reflectance near 633 nm missed the measured one by 4 percentage points in the median, but by 19 to 28 in copper, TiN and AuAl₂, and in an earlier test by 38 in VN."}, "notes": ["The spectrum is that of independent particles, without local fields or spin–orbit coupling. The free electrons' damping isn't calculated, but taken as 0.1 eV. The transitions between bands are smeared by 0.1 eV, and their lifetimes, which would smooth peaks and dips, are left out.", "A reflectance is a flat surface's at normal incidence, and the colour is that of its mirror reflection in daylight. They and ε are means over polarisations. The film is free-standing and has that mean ε, and the sunlight is AM1.5G. The sphere is far smaller than the wavelength, and a value for a range is a mean over photon energy. The dip is the lowest clear local minimum from 390 to 750 nm, and its place is only rough.", "The 4f electrons of Tb are held in the core, so every transition from or to them is missing.", "The remaining notes are on the crystal's structure and ground state.", "Tb is calculated as trivalent, with its 4f electrons held in the core, so their moment and levels are left out. Its PAW file is pslibrary's, regenerated with an added f projector that was set by agreement with VASP."], "caution": "Some of these results are doubtful; see the notes after them.", "structure": {"cell": {"a": 17.548, "b": 3.9, "c": 3.949}, "sites": [["Tb", "4c", 0.1397, 0.25, 0.2331], ["As", "4c", 0.0019, 0.25, 0.7105], ["Se", "4c", 0.3126, 0.25, 0.2355]], "relaxed_in": "r²SCAN", "starting_structure": "a calculated one from the Materials Project"}, "values": {"unscreened_plasma_energy_of_free_electrons_eV": null, "polarisation_of_plasmon_and_onset": "none, as they are those of the mean ε", "lowest_plasmon_eV": null, "interband_onset_eV": null, "reflectance_percent": {"450 nm": 34, "550 nm": 43, "633 nm": 47, "650 nm": 46}, "permittivity_at_633_nm": {"ε1": 6.5, "ε2": 17}, "dip_in_reflectance": {"wavelength_nm": 420, "reflectance_percent": 32}, "interband_ε2": {"0.5 eV": 16, "0.75 eV": 19, "1 eV": 14, "1.25 eV": 15, "1.5 eV": 16, "2 eV": 16, "3 eV": 6.8, "5 eV": 10}, "colour_CIELAB": {"L*": 72, "a*": -1, "b*": 10, "C*": 10}, "sunlight_absorbed_by_an_opaque_piece_percent": 57, "daylight_through_a_10_nm_film_percent": 34, "width_of_hyperbolic_range_eV": 0.0, "absorption_of_a_small_sphere_in_water_um2_per_um3": {"400 to 700 nm": 13, "700 to 1350 nm": 3.3}, "mean_interband_ε2_from_800_to_2500_nm": 16}, "ground_state": {"method": "r²SCAN", "program": "our DFT code", "energy_above_hull_meV_per_atom": 0, "magnetic_order_without_4f_moments": "none"}, "notes_on_the_results": {"notes": ["In this method it is a semimetal, whose few free carriers depend on how the Fermi level is smeared. Their plasma energy comes out about 0.5 eV (0.1 along a, 0.7 along b and 0.4 along c), which is too rough to count as a value, and the plasmon gets none either.", "Up to 8 eV, the mean ε₂ of the transitions between bands has local peaks of 18 at 1.9 eV and 12 at 5.4 eV. It is already over 1 at 0.3 eV, the lowest energy that is looked at, so no onset is given.", "At 633 nm, by axis, ε is 10 + 5.1i along a, −1.1 + 20i along b and 10 + 26i along c. Depending on the polarisation, it reflects 31% along a, 55% along b and 54% along c, a contrast of 24 points.", "Between 0.5 and 5 eV, a small sphere of it in water absorbs with its most prominent peak at 2.68 eV, where its cross-section for each volume is 19 μm² per μm³ and ε is 1.3 + 7.4i for the polarisation that absorbs most. By 5 eV that cross-section has risen further, to 34. The sphere's plasmon needs ε₁ near −3.5 and a small ε₂.", "From 1.93 eV to 2.70 eV, ε₁ is negative for one polarisation and positive for another, and that is the widest of several such stretches. But to count as hyperbolic it has to be larger in size than ε₂ in both, and no such range is 0.05 eV wide. Within that stretch it comes nearest at 2.16 eV, where ε is 9.7 + 4.5i along a, −2.5 + 14i along b and 5.2 + 20i along c.", "The remaining notes are on the crystal's structure and ground state.", "The ground state's bands, in r²SCAN, touch or overlap only slightly, and that functional can close a real gap."]}, "run_times": {"this_property": ["Our DFT code, r²SCAN single point with independent-particle optics (12 atoms, 128 k-points, 97 empty bands): 48 min on 4 vCPUs (AMD EPYC)."]}}